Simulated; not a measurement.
{"material": "amorphous B₅₇Li₃₅Al₈ oxide", "nominal_atomic_percent": {"Al": 3.72, "B": 26.51, "Li": 16.28, "O": 53.49}, "how_its_cells_were_made": "The learned potential PET-MAD-S 1.6 cooled 6 melts of about 100 atoms (starting temperature 2300 to 2700 K) at 64 to 75 K/ps, with its pressure corrected to DFT's, to 45% of their starting temperature, and then to 300 K in a few ps. VASP, in r²SCAN+rVV10 without spin, then relaxed each glass's atoms and volume at 0 K. Springs kept the hot anions from pairing. So fast a quench leaves more disorder than a real glass has, and the composition may really crystallise or unmix.", "caution": "Some of these results are doubtful; see the notes after them.", "cell": "Number 4 of 6. One cell's values scatter about the glass's.", "atoms_in_the_cell": {"Al": 4, "B": 26, "Li": 16, "O": 53}, "structure": {"method": "A learned potential's quench, last relaxed in r²SCAN+rVV10 by our DFT code.", "cubic_cell_side_angstrom": 10.352, "positions_angstrom": {"Al": [[4.15, 9.42, 7.25], [7.78, 7.68, 0.71], [8.14, 7.07, 7.58], [0.95, 1.11, 4.44]], "B": [[3.2, 1.79, 7.39], [2.89, 4.1, 8.15], [6.11, 8.29, 8.92], [6.39, 5.27, 0.3], [4.16, 5.55, 9.71], [9.9, 6.74, 9.79], [9.21, 2.07, 2.64], [4.93, 9.67, 4.6], [2.67, 9.57, 3.47], [1.81, 7.31, 3.06], [9.78, 1.25, 0.43], [0.82, 10.1, 6.96], [9.81, 6.61, 3.5], [3.34, 5.36, 2.47], [6.99, 9.13, 3.11], [2.7, 3.32, 3.39], [7.93, 6.12, 4.96], [6.92, 2.46, 3.56], [10.16, 1.89, 6.81], [4.48, 1.03, 0.21], [1.76, 7.99, 6.98], [8.23, 0.62, 4.31], [3.3, 3.53, 5.8], [8.28, 9.87, 6.68], [1.77, 5.66, 9.68], [7.72, 1.85, 7.4]], "Li": [[1.62, 1.01, 1.62], [10.09, 9.53, 9.42], [5.4, 4.67, 4.03], [5.64, 3.11, 9.08], [2.82, 6.29, 6.06], [5.7, 1.54, 5.96], [0.3, 5.54, 7.34], [7.95, 4.95, 2.44], [5.02, 3.67, 1.79], [7.25, 2.35, 0.69], [0.7, 5.02, 1.74], [7.69, 4.04, 6.75], [2.05, 0.93, 9.4], [5.9, 6.96, 3.08], [7.11, 0.19, 9.6], [10.13, 8.42, 5.2]], "O": [[2.81, 8.2, 3.22], [0.53, 0.59, 0.04], [3.11, 8.08, 6.77], [4.58, 5.71, 2.66], [8.94, 2.51, 7.13], [6.62, 2.61, 7.48], [9.52, 1.32, 3.77], [10.05, 2.16, 1.59], [3.21, 0.49, 7.71], [8.04, 5.83, 6.31], [5.74, 2.99, 3.37], [8.52, 1.16, 10.34], [7.76, 10.23, 3.17], [6.88, 8.69, 10.0], [9.44, 7.82, 0.11], [0.65, 6.08, 10.35], [5.81, 8.94, 3.83], [9.4, 6.32, 8.59], [5.3, 6.04, 10.24], [7.26, 1.67, 4.65], [5.64, 1.35, 10.2], [1.56, 10.25, 3.19], [2.71, 2.67, 8.3], [8.61, 10.13, 5.38], [5.2, 9.92, 5.91], [1.12, 9.01, 7.76], [1.85, 2.34, 3.47], [0.52, 7.54, 3.44], [7.0, 5.61, 4.15], [0.59, 2.3, 5.81], [3.02, 3.97, 2.19], [3.69, 2.25, 6.15], [9.68, 5.52, 2.78], [8.94, 7.0, 4.51], [7.49, 5.94, 0.74], [4.12, 4.5, 8.85], [2.97, 6.12, 10.14], [7.3, 8.08, 2.32], [6.52, 7.25, 8.13], [0.14, 0.77, 7.59], [3.32, 3.94, 4.5], [6.27, 3.93, 0.36], [3.29, 0.86, 0.58], [2.13, 6.05, 2.61], [1.03, 10.06, 5.64], [8.68, 8.68, 7.17], [3.02, 4.48, 6.72], [3.77, 10.16, 4.07], [5.03, 9.05, 8.66], [1.69, 4.8, 8.63], [7.65, 0.46, 7.49], [1.08, 6.97, 6.46], [7.97, 2.7, 2.6]]}}, "density": {"method": "The volume that VASP's r²SCAN+rVV10 gave after the learned potential's quench.", "known_error": "It was 4% from the measured density (root mean square) in 45 oxide glasses and dense films.", "g_per_cm3": 2.02}, "thermal_conductivity": {"method": "Calculated by the harmonic theory of Allen and Feldman, in r²SCAN+rVV10 without spin, by our plane-wave PAW DFT code. That relaxed the cell's atoms again at its volume, to 0.003 eV/Å, and found its force constants by perturbation theory, at 500 eV and Γ. They were interpolated to 4×4×4 wavevectors, with the long-ranged forces of the Born charges. A mode's diffusivity sums its couplings to the others by the heat flux, and we gave that sum's delta function a Gaussian's standard deviation of 1.7 meV, which is four spacings of the lower half of the modes. The modes have Bose–Einstein statistics, and the structure is frozen at every temperature. Anharmonicity, the long free paths of sound waves, any electrons' heat and a film's interfaces are left out.", "known_error": "It usually reads low, and it failed its check on films. For about 55 bulk oxide glasses at room temperature, it gave a median 0.8 of the measured value, and 0.65 to 1.1 for eight in ten. About a quarter of those were measured as diffusivities, which we multiplied by our own heat capacities. For 19 oxide and nitride films the median was 0.8 too, but that range was 0.5 to 1.6, and it predicted the changes between one laboratory's films no better than assuming none. In–Zn and In–Ga–Zn oxides read 0.45 to 0.75, and no oxide of Hf or Zr could be checked. Other temperatures are nearly unchecked, and the cold values can be much lower still, as Si₃N₄'s was at 100 K.", "at_300_k_w_per_m_k": 0.725, "along_x_y_and_z_at_300_k_w_per_m_k": [0.86, 0.716, 0.599], "by_temperature_w_per_m_k": {"100 K": 0.375, "150 K": 0.507, "200 K": 0.602, "250 K": 0.672, "300 K": 0.725, "400 K": 0.802, "500 K": 0.854, "600 K": 0.891}}, "dielectric_response": {"method": "Perturbation theory in r²SCAN+rVV10 by our DFT code, on a shifted 2×2×2 mesh, with the ions' part from the harmonic modes at Γ. One soft mode can dominate that part in a cell.", "known_error": "These weren't themselves checked against measurements. In 356 oxide cells both constants were a median 2% above those of a method in VASP, whose static constant erred by about 25% against measured oxides. That one was 1.6 to 1.8 times too high for five of nine films with much La or Zr, and only 0.4 to 0.6 of the four highest measured constants, those of Nb₂O₅, SrTa₂O₆, LaLuO₃ and a bismuth borate.", "electronic_dielectric_constant": 2.29, "static_dielectric_constant": 5.5, "mean_born_charges_e": {"Al": 2.73, "B": 2.07, "Li": 1.05, "O": -1.54}}, "notes_on_the_results": {"caution": ["In this cell, as last relaxed in r²SCAN+rVV10 by our DFT code, boron has only two neighbours within 2 Å at 1 of 26 sites. The learned potential's fast quench often leaves such atoms, which a real glass needn't have. In r²SCAN+rVV10, cells with them typically have a harmonic mode at 1,800 to 2,100 cm⁻¹, which cells without them lack."]}, "run_times": ["r²SCAN+rVV10 relaxation, perturbation theory with a field and Allen–Feldman sums in our DFT code (99 atoms): 401 s on 16 vCPUs (AMD EPYC)."]}